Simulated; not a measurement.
{"formula": "In2Te3", "space_group": "I4_1md", "property": "Seebeck coefficient against doping and temperature", "of": {"carriers": "electrons"}, "method": {"name": "Boltzmann equation at a constant relaxation time, on HSE06's bands with spin–orbit coupling, as our own script fitted them to its levels and r²SCAN's", "program": "The DFT code and BoltzTraP2 26.3.1", "known_error": "In our only tests with gaps over 1 eV in r²SCAN, on three oxides and TiCoSb, whose gaps reach 2.2 eV, it fell short of all 14 measured coefficients, typically by a third."}, "notes": ["BoltzTraP2 interpolated the bands from 129 k-points that symmetry leaves distinct, and misses further points near the edges by about 1 meV.", "Each mass is that of one parabolic band with as many electrons and the same conductivity or Seebeck coefficient.", "The values without an axis are for grains of all orientations side by side.", "While one sign of carrier conducts, the coefficient depends on how the relaxation time changes with energy, and not on its length. The second set of values has scattering in proportion to the density of states, which in doped crystals missed measurements by more, nearly always falling short, and sometimes had the wrong sign.", "The highest power factor is sought among the dopings of 10¹⁷ to 10²¹ per cm³ that give the coefficient the carriers' own sign, and leave the Fermi level within 0.5 eV of the gap.", "Doping only moves the Fermi level in the static crystal's bands, which is crude at 10²¹ per cm³. Phonon drag and polarons are left out, and whether the crystal can be so doped or so heated isn't calculated.", "The remaining notes are on the crystal's structure and ground state.", "The gap in r²SCAN+rVV10 is typically 20 to 30% too narrow, by our tests.", "With spin–orbit coupling a gap in r²SCAN+rVV10 is usually too narrow, so it needn't be nearer the real one than the gap without."], "caution": "Some of these results are doubtful; see the notes after them.", "values": {"net_doping_per_cm3": [1e+18, 1e+19, 1e+20, 1e+21], "seebeck_coefficient_microvolt_per_K": {"300 K": [-504, -308, -135, -38], "600 K": [-605, -407, -219, -69], "900 K": [-660, -462, -268, -95]}, "seebeck_coefficient_with_scattering_by_density_of_states_microvolt_per_K": {"300 K": [-446, -252, -81, 3], "600 K": [-533, -336, -147, -12], "900 K": [-589, -391, -198, -39]}, "seebeck_coefficient_by_axis_microvolt_per_K": {"a": {"300 K": [-504, -309, -135, -42], "600 K": [-606, -409, -221, -75], "900 K": [-664, -466, -272, -100]}, "c": {"300 K": [-503, -307, -135, -29], "600 K": [-602, -404, -215, -55], "900 K": [-653, -455, -260, -82]}}, "conductivity_over_relaxation_time_1e18_per_ohm_m_s": {"300 K": [0.062, 0.62, 5.9, 37], "600 K": [0.052, 0.52, 5.0, 33], "900 K": [0.042, 0.42, 4.0, 28]}, "conductivity_over_relaxation_time_by_axis_1e18_per_ohm_m_s": {"a": {"300 K": [0.063, 0.63, 6.0, 38], "600 K": [0.053, 0.53, 5.0, 34], "900 K": [0.043, 0.43, 4.1, 30]}, "c": {"300 K": [0.061, 0.6, 5.7, 35], "600 K": [0.051, 0.5, 4.8, 29], "900 K": [0.039, 0.39, 3.7, 25]}}, "undoped_seebeck_coefficient_microvolt_per_K": {"900 K": -103}, "undoped_seebeck_coefficient_with_scattering_by_density_of_states_microvolt_per_K": {"900 K": 427}, "undoped_seebeck_coefficient_by_axis_microvolt_per_K": {"a": {"900 K": 8}, "c": {"900 K": -451}}, "undoped_conductivity_over_relaxation_time_1e18_per_ohm_m_s": {"900 K": 0.0002}, "undoped_conductivity_over_relaxation_time_by_axis_1e18_per_ohm_m_s": {"a": {"900 K": 0.00022}, "c": {"900 K": 0.00014}}, "undoped_carriers_of_each_sign_per_cm3": {"900 K": 2500000000000000.0}, "fermi_level_above_the_conduction_band_bottom_eV": {"300 K": [-0.09, -0.03, 0.06, 0.23], "600 K": [-0.24, -0.12, 0.02, 0.22], "900 K": [-0.42, -0.24, -0.05, 0.19]}, "conductivity_mass_in_electron_masses": {"300 K": [0.45, 0.45, 0.48, 0.75], "600 K": [0.54, 0.54, 0.57, 0.86], "900 K": [0.67, 0.68, 0.71, 1.0]}, "seebeck_mass_in_electron_masses": {"300 K": [1.1, 1.1, 1.1, 1.3], "600 K": [1.2, 1.2, 1.2, 1.2], "900 K": [1.2, 1.2, 1.2, 1.1]}, "highest_power_factor_over_relaxation_time_1e10_W_per_m_K2_s": {"300 K": 11, "600 K": 27, "900 K": 36}, "doping_at_that_power_factor_per_cm3": {"300 K": 1e+20, "600 K": 3e+20, "900 K": 3e+20}, "seebeck_coefficient_at_that_power_factor_microvolt_per_K": {"300 K": -122, "600 K": -153, "900 K": -175}, "gap_of_these_bands_eV": 1.67}, "structure": {"cell": {"a": 8.071, "c": 12.424}, "sites": [["In", "8b", 0, 0.2342, 0], ["Te", "4a", 0, 0, 0.6119], ["Te", "8b", 0, 0.2385, 0.2251]], "relaxed_in": "r²SCAN+rVV10", "starting_structure": "a calculated one from the Alexandria database"}, "ground_state": {"method": "r²SCAN+rVV10", "program": "dft", "energy_above_hull_meV_per_atom": 39, "magnetic_order": "none"}, "notes_on_the_results": {"notes": ["The bands are r²SCAN's, corrected by a fit to HSE06's own levels at 34 k-points. Near the edges the fit misses a point that is left out of it by about 7 meV, on average.", "The bands have a gap of 1.67 eV, against a gap of 1.31 eV in r²SCAN with spin–orbit coupling.", "Within 0.3 eV of their bottom, the conduction bands have minima at the zone-boundary point k = (0.5, 0, 0.5) (4 valleys), at Γ (one valley, 0.11 eV higher) and at Γ (one valley, shared by 2 bands, 0.20 eV higher). Here k is in the reciprocal axes of the conventional cell. Valleys with a barrier of under 15 meV between them count as one.", "The undoped values hang on the gap, and the coefficient above all on the assumption that electrons and holes have the same relaxation time. At 900 K the two sets disagree even in its sign, so the bands alone don't settle it. At 900 K they hold only for a perfect crystal, since a real one's defects can outnumber so few carriers. At 900 K the coefficient can be tens of μV/K off, since the sums count no state over 18 kT from the Fermi level. At 300 and 600 K the gap is too wide for the sums to give them.", "The remaining notes are on the crystal's structure and ground state.", "The crystal lies 39 meV per atom above another structure of this formula, one from our own calculations in space group Cc."]}, "run_times": {"this_property": ["r²SCAN single point, 2 runs (10 atoms): 11 s (3×3×3 k-mesh) and 19 s (5×5×5 k-mesh) on 4 vCPUs (AMD EPYC).", "r²SCAN single point with band energies, 2 runs (10 atoms, 3×3×3 k-mesh): 14 s (bands at 8 k-points) and 30 s (bands at 37 k-points) on 4 vCPUs (AMD EPYC).", "r²SCAN+SOC single point with band energies, 3 runs (10 atoms, 3×3×3 k-mesh): from 20 s (bands at 18 k-points) to 73 s (bands at 81 k-points) on 16 vCPUs (AMD EPYC), summing to 2.4 min.", "r²SCAN+SOC single point with band energies (10 atoms, 3×3×3 k-mesh, bands at 4 k-points): 26 s on 4 vCPUs (AMD EPYC).", "Gaussian-process model of a hybrid's correction to the bands, 3 runs: 1 to 2 s each on 4 vCPUs (AMD EPYC), summing to 5 s.", "HSE06+SOC single point with band energies, 2 runs (10 atoms, 2×2×2 k-mesh, light settings): 3.4 min (bands at 12 k-points) and 4.6 min (bands at 18 k-points) on 16 vCPUs (AMD EPYC).", "BoltzTraP2, band interpolation and Boltzmann transport (10 atoms, 16 bands, 129 irreducible k-points): 4 s on 4 vCPUs (AMD EPYC).", "BoltzTraP2, band interpolation and search for valleys (10 atoms, 16 bands, 129 irreducible k-points): 2 s on 4 vCPUs (AMD EPYC).", "Together these used 2.9 vCPU-hours."]}}